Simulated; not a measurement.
{"formula": "Rb2CO3", "space_group": "P2_1/c", "property": "relaxed structure and ground state", "method": {"name": "PBE+D3", "program": "dft", "in_general": "The crystal is relaxed with density functional theory in a plane-wave PAW code, using PBE+D3, with spin. That is PBE, a GGA functional, with the D3(BJ) correction for dispersion forces. DFT starts from a learned potential's guess (PET-MAD or PET-OMat) where that lies near the starting structure, and from the starting structure too where the guess goes far. A few collinear magnetic orders are tried wherever a moment survives, and the relaxation keeps the starting symmetry unless such an order lowers it. All this is at 0 K, for perfectly ordered crystals, without zero-point energy, spin–orbit coupling or a Hubbard U."}, "values": {"volume_Å3_per_atom": 18.16, "density_g_per_cm3": 3.52, "formation_energy_eV_per_atom": -1.818, "band_gap_eV": 3.63, "least_direct_gap_eV": 3.63, "magnetic_order": "none"}, "structure": {"cell": {"a": 5.908, "b": 10.152, "c": 7.337, "beta": 97.98}, "sites": [["Rb", "4e", 0.2388, 0.2293, 0.4738], ["Rb", "4e", 0.2586, 0.5821, 0.3031], ["C", "4e", 0.2522, 0.5829, 0.7442], ["O", "4e", 0.0872, 0.6354, 0.8192], ["O", "4e", 0.2383, 0.0391, 0.1885], ["O", "4e", 0.4319, 0.6521, 0.7215]], "relaxed_in": "PBE+D3", "starting_structure": "a measured one from the Crystallography Open Database", "before_relaxation": {"space_group": "P2_1/c", "cell": {"a": 5.875, "b": 10.129, "c": 7.307, "beta": 97.29}, "sites": [["Rb", "4e", 0.2386, 0.2344, 0.4765], ["Rb", "4e", 0.2568, 0.5824, 0.2965], ["C", "4e", 0.2623, 0.5824, 0.7557], ["O", "4e", 0.1015, 0.6343, 0.8344], ["O", "4e", 0.2449, 0.0373, 0.1994], ["O", "4e", 0.4406, 0.6501, 0.7333]]}}, "measured": ["Measured at an unlisted temperature: a = 5.875 Å, b = 10.129 Å, c = 7.307 Å and β = 97.29° (Chemistry - A European Journal 11, 1119, 2005; COD 1536449). The relaxed volume is 1.0% larger. In the measured cell, the relaxed fractional coordinates put every atom within 0.14 Å of its measured place."], "notes_on_the_results": {"notes": ["Relaxed Rb₂CO₃: space group P2_1/c, 24 atoms in the primitive cell, 18.16 Å³ per atom, 3.52 g/cm³", "Neighbours: Rb1 has 6 O at 2.78 to 3.01 Å [RbO₆ octahedron, angles 81 to 109°]. Rb2 has 9 O (8 at 2.98 to 3.18 and 1 at 3.60 Å) [1 more O at 4.09 Å]. C has 3 O at 1.30 Å. O1 has 1 C at 1.30 Å and 5 Rb (4 at 2.78 to 3.06 and 1 at 3.60 Å). O2 has 1 C at 1.30 Å and 5 Rb at 2.83 to 3.10 Å. O3 has 1 C at 1.30 Å and 5 Rb at 2.84 to 3.18 Å. The shortest Rb–C distance is 3.24 Å and Rb–Rb 3.65 Å.", "DFT ends in this structure both from the starting structure and from a learned potential's guess.", "Formation energy: −1.818 eV per atom, from bcc Rb (space group Im-3m), graphite (space group P6_3/mmc) and O₂ molecules.", "Magnetism: no moments survive from a start with parallel spins.", "Band gap (PBE+D3): 3.63 eV, direct, at Γ."]}, "run_times": {"this_calculation": ["PBE+D3 single point, 3 runs (24 atoms): from 10 s (24 k-points, spin-polarised) to 22 s (90 k-points) on 4 vCPUs, summing to 42 s.", "PBE+D3 relaxation (24 atoms, 24 k-points, 7 steps): 8 s on 16 vCPUs (Intel Xeon).", "PBE+D3 relaxation (24 atoms, 20 k-points, 5 steps): 20 s on 4 vCPUs (Intel Xeon).", "PBE+D3 single point with band energies (24 atoms, 24 k-points, bands at 80 k-points): 18 s on 16 vCPUs (Intel Xeon).", "PBE+D3 single point with band energies (24 atoms, 24 k-points, bands at 21 k-points): 14 s on 4 vCPUs (Intel Xeon).", "s-dftd3, D3 dispersion energies at several volumes (24 atoms): 1 s on 4 vCPUs (Intel Xeon).", "Together these used 12 vCPU-minutes."]}}